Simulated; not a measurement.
{"formula": "PdPtZnGa", "space_group": "F-43m", "property": "Bader charges", "method": {"name": "r²SCAN, with Bader's analysis of the density", "program": "our DFT code", "known_error": "In our tests on over 100 crystals, our DFT code's and VASP's mean charges of an element differed by 0.01 e in the median, and by about 0.3 e at most, in perchlorates, where our DFT code's match a calculation with all the electrons."}, "notes": ["A Bader charge is not an oxidation state: in a salt it's usually smaller, and in an alloy it also counts how the atoms share the space.", "Our own script averages the atoms' charges, and gives any maximum of the density on a bond between two like atoms of a non-metal or metalloid to those atoms.", "Electrons between the atoms, as in an electride, count as an atom's unless the density has a maximum there.", "The values leave out spin–orbit coupling."], "structure": {"cell": {"a": 6.116}, "sites": [["Pd", "4a", 0, 0, 0], ["Pt", "4b", 0.5, 0.5, 0.5], ["Zn", "4c", 0.25, 0.25, 0.25], ["Ga", "4d", 0.75, 0.75, 0.75]], "relaxed_in": "r²SCAN", "starting_structure": "a calculated one from the Alexandria database"}, "values": {"mean_charges_e": {"Pd": -0.39, "Pt": -0.97, "Zn": 0.62, "Ga": 0.74}, "mean_basin_volumes_Å3": {"Pd": 16.1, "Pt": 19.4, "Zn": 10.5, "Ga": 11.2}}, "ground_state": {"method": "r²SCAN", "program": "our DFT code", "energy_above_hull_meV_per_atom": 47, "magnetic_order": "none"}, "run_times": {"this_property": ["Our DFT code, r²SCAN single point with Bader charges (4 atoms, 15×15×15 k-mesh): 12 s on 4 vCPUs (AMD EPYC)."]}}